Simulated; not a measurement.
{"formula": "Sc6Ge2SbS3", "space_group": "C2/m", "property": "plasma frequency and Fermi velocity", "method": {"name": "r²SCAN", "program": "The DFT code and BoltzTraP2 26.3.1", "known_error": "In our tests on 28 metals, its plasma frequencies missed the measured ones by 13% in the median and were mostly too high, most of all in the magnets Fe and FeSn, at 1.7 and 2.6 times the measured."}, "notes": ["BoltzTraP2 interpolated the bands from 262 irreducible k-points. The sums over the Fermi surface are at 300 K, without spin–orbit coupling. The plasma frequency is Drude's, unscreened. All electrons are taken to have one mean free path λ, which isn't calculated. Correlations that make electrons heavier are left out."], "values": {"plasma_frequency_eV": 3.15, "rms_fermi_velocity_1e5_m_per_s": 5.79, "resistivity_times_mean_free_path_1e-16_ohm_m2": 30.0, "lowest_plasma_frequency_eV": 2.8, "highest_plasma_frequency_eV": 3.46, "resistivity_times_mean_free_path_along_best_axis_1e-16_ohm_m2": 25.7, "resistivity_times_mean_free_path_along_worst_axis_1e-16_ohm_m2": 37.0}, "structure": {"cell": {"a": 16.804, "b": 3.839, "c": 7.734, "beta": 103.56}, "sites": [["Sc", "4i", 0.1685, 0, 0.5826], ["Sc", "4i", 0.1735, 0, 0.0928], ["Sc", "4i", 0.4978, 0, 0.7315], ["Ge", "4i", 0.3332, 0, 0.6656], ["Sb", "2a", 0, 0, 0], ["S", "2c", 0, 0, 0.5], ["S", "4i", 0.3345, 0, 0.1668]], "relaxed_in": "r²SCAN", "starting_structure": "a calculated one from the Alexandria database"}, "ground_state": {"method": "r²SCAN", "program": "dft", "energy_above_hull_meV_per_atom": 48, "magnetic_order": "none"}, "notes_on_the_results": {"notes": ["The plasma frequency is 3.46 eV along b, 3.15 at 8° from the normal to the ab plane and 2.80 at 8° from a, with a root mean square of 3.15. On their own k-mesh, these sums have 0.23 states per eV and atom at the Fermi level.", "The resistivity times λ is 25.7 × 10⁻¹⁶ Ω m² along b, 29.3 at 11° from the normal to the ab plane and 37.0 at 11° from a, with a harmonic mean of 30.0."]}, "run_times": {"this_property": ["r²SCAN single point with band energies, 3 runs (12 atoms, 200 k-points): from 11 s (bands at 86 k-points) to 20 s (bands at 320 k-points) on 16 vCPUs (AMD EPYC), summing to 44 s.", "BoltzTraP2, band interpolation and Boltzmann transport, 2 runs (12 atoms, 5 bands): 4 s (86 irreducible k-points) and 4 s (262 irreducible k-points) on 4 vCPUs (AMD EPYC).", "Together these used 12 vCPU-minutes."]}}